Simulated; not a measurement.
{"subject": "2H-MoTe₂ with P on 1% of the Te sites (2.6×10²⁰ cm⁻³)", "series": ["Dopants on 1% of the Te sites of 2H-MoTe₂ (2.6×10²⁰ cm⁻³)", "P on Te in 2H-MoTe₂"], "host": {"name": "2H-MoTe₂", "space_group": "P6_3/mmc", "conventional_vectors_ang": {"a": [3.542, 0.0, 0.0], "b": [-1.771, 3.068, 0.0], "c": [0.0, 0.0, 14.181]}, "about": "Its lattice was relaxed beforehand in our DFT code, with r²SCAN+rVV10. It's the bulk layered crystal, and not a monolayer. Where the cell has several layers, only one holds a dopant.", "conduction_edge_at": "0.58 of the way from Γ to K", "valence_edge_at": "Γ"}, "cell": {"about": "One neutral dopant in a periodic cell with the undoped lattice, so the dopants form an ordered array, all of them substitutional, with no pairs, clusters or compensating defects. It doesn't show whether so much can be dissolved, or how much of it would be active in a real sample. In particular, one neutral dopant can't form a negative DX centre by taking another's electron.", "formula": "Mo50Te99P", "nearest_dopants_apart_ang": 14.2, "vectors_ang": [[0.0, 0.0, -14.181], [8.856, -15.338, 0.0], [-8.856, -15.338, 0.0]]}, "structure": {"method": "r²SCAN+rVV10 in VASP 6.6.1 (our patched build), on a k-mesh of 3×3×3, through Γ, with our own optimiser. PBEsol first relaxed 6 starts with no symmetry in a cell of 72 atoms: the dopant on its site, with its neighbours moved out or in, with a bond broken in either of two ways, and shaken. r²SCAN+rVV10 then relaxed the lowest few there, each with the symmetry that it nearly had, and the best once more with no symmetry and a bond stretched. The lowest, and up to three others that might be lower at this concentration, were then relaxed in this cell. A form with less symmetry is taken only if it's lower by about 0.03 eV. In r²SCAN+rVV10, a dopant whose valence differs from the replaced atom's began with a moment, and unless one is given lost it, or was lower without it. A hybrid's own relaxation, which wasn't run, might trap a carrier that this leaves free.", "site": "Te site, beside 3 Mo", "point_group": "3m", "keeps_the_site's_symmetry": true, "dopant's_move_ang": 0.46, "bonds_ang": ["Mo 2.394", "Mo 2.394", "Mo 2.394"], "moment_bohr_magnetons": 0.98, "the_replaced_atom's_bonds_ang": ["Mo 2.722", "Mo 2.722", "Mo 2.722"], "atoms_near_the_dopant_ang": ["P 0.000 0.000 0.000", "Mo 0.000 1.980 1.346", "Mo -1.715 -0.990 1.346", "Mo 1.715 -0.990 1.346", "Te 0.000 0.000 3.232", "Te -1.751 -3.034 -0.459", "Te 1.752 3.034 -0.459", "Te 1.751 -3.034 -0.459", "Te 3.503 0.001 -0.459", "Te -1.752 3.034 -0.459", "Te -3.503 0.001 -0.459"]}, "lattice_strain": {"method": "r²SCAN+rVV10 in VASP 6.6.1 (our patched build): the doped cell's stress, less the undoped cell's and corrected for the plane waves' cutoff and the forces left on its atoms, over the host's stiffness. This is the strain that would free the cell, to first order, averaged over the dopant's orientations. It includes the free carriers' own effect. The bands below are at the undoped lattice, and the gap's further change is the undoped host's under this strain, in r²SCAN+rVV10.", "known_error": "Against measured lattices, for 17 dopants in Si, Ge, diamond, GaAs, GaSb and two oxides, the median error in the strain over the dopants' density was 0.25 Å³, or 9%, with every sign right, which passed our check. In those oxides, Nb's in SrTiO₃ was 1% too large, and Sn's in In₂O₃ 37% too small. It has no layered host.", "mean_linear_strain_percent": -0.09, "by_axis_percent": {"across c": -0.039, "along c": -0.192}, "linear_strain_over_the_dopants'_density_ang3": -3.47, "gap's_further_change_eV": -0.009}, "bands": {"method": "Each method is a self-consistent run in VASP 6.6.1 (our patched build) on the structure above, with a Gaussian smearing of 0.08 eV and no spin–orbit coupling. Our own script unfolds its orbitals by projecting them on the host's Bloch states. A doped cell's band edge is where most of the weight of the host's edge state has gone, so the dopant's own states may lie in the gap beyond it. Where the dopant splits degenerate states, an edge or valley is the mean of those that fold onto one k-point of the cell. Changes are from the same cell with no dopant, and an edge's own shift is against the mean potential at the cores of the host's atoms beyond the dopant's neighbours. A share on an atom is that of the weight within all the atoms' spheres. Carriers count as free where over half of their orbital (or 35%, if that gives a whole number of them) lies on the host's few states nearest the edge, or nearly all on its nearest dozen, and the edge itself holds some. Two filled orbitals that share one such state evenly count as one. The plane waves reach 330 eV, with the PAW files Mo_sv, P_GW and Te_GW. Levels are from the doped cell's valence edge, and their ranges are over the k-points that were run. The dopant's own are the states with over a quarter of their weight on it, within the energies that were looked at. For these levels, an edge that isn't well defined is taken as the undoped cell's, aligned by the potential at the cores, or, in a cell with no free carriers or partly filled band, as its lowest empty level, if that is higher.", "known_error": "Which of a dopant's carriers are bound, and its own levels, weren't checked against measurements, and one dopant in a cell can't be a mixture of charge states. Mo on 6.25% of In₂O₃'s In sites has no free electrons here in HSE06, though measured Mo-doped films have 2 to 5×10²⁰ cm⁻³. In our tests on F in ZnO and Al in Si, a cutoff of 620 eV with finer grids moved the meta-GGAs' change of gap, Fermi level and mass by at most 1%. For Al in 54 atoms of Si, a finer k-mesh moved HSE06's by 3%, 1% and under 1%. The array's shape matters. For 147 dopants in two shapes of cell, scaled to one concentration, r²SCAN's change of gap differed by a median of 0.012 eV (28% of it), and for one in ten by over 0.04 eV, or more than its own size.", "r²SCAN, a meta-GGA": {"k_mesh": "3×3×3, through Γ", "spin": "It was started with a moment, and the array's moments are all parallel. An edge's level is the two spins' mean.", "outcome": "It gives no free carriers.", "moment_bohr_magnetons": {"cell": 0.98, "in_the_dopant's_sphere": 0.17, "in_its_neighbours'": 0.18}, "undoped_gap_eV": 0.879, "conduction_edge": {"shift_eV": 0.016, "weight_kept_percent": 98, "on_the_dopant_percent": 0.1, "minority_spin_over_majority_eV": 0.009}, "valence_edge": {"note": "It isn't well defined, since the dopant spreads its weight over levels that lie well apart.", "split_in_the_minority_spin_between": [{"shift_eV": -0.085, "weight_percent": 65}, {"shift_eV": 0.263, "weight_percent": 32}]}, "gap_between_the_cell's_filled_and_empty_bands_at_the_k_points_run_eV": 0.209, "next_valleys": [{"band": "conduction", "at": "K", "from_the_edge_when_undoped_eV": 0.138, "change_eV": -0.02}, {"band": "valence", "at": "K", "from_the_edge_when_undoped_eV": 0.071, "change_eV": null}], "valence_band_at_the_level_that_one_hole_for_each_dopant_would_reach": {"slope_over_the_undoped_band's": 0.88, "at_each_pair_of_k_points": [0.89, 0.87], "with_only_the_seven_nearest_put_down_to_the_array": 0.81, "with_the_array's_own_slowing": 0.43, "weight_kept_percent": 67, "on_the_dopant_percent": 3.6, "mostly_in_its_shell": "p", "on_the_replaced_atom_when_undoped_percent": 0.3}, "impurity_bands_in_the_gap": [{"spin": "minority", "mean_eV": 0.27, "range_eV": [0.25, 0.28], "filled_percent": 1, "on_the_dopant_percent": 16, "on_its_neighbours_percent": 19, "can_hold_electrons": 1}], "energies_looked_at_eV": [-1.2, 1.6]}, "TASK, a meta-GGA made for band gaps": {"k_mesh": "3×3×3, through Γ", "spin": "It was started with a moment, and the array's moments are all parallel. An edge's level is the two spins' mean.", "outcome": "It gives no free carriers.", "moment_bohr_magnetons": {"cell": 0.99, "in_the_dopant's_sphere": 0.18, "in_its_neighbours'": 0.22}, "undoped_gap_eV": 1.086, "conduction_edge": {"shift_eV": 0.015, "weight_kept_percent": 98, "on_the_dopant_percent": 0.1, "minority_spin_over_majority_eV": 0.01}, "valence_edge": {"note": "It isn't well defined, since the dopant spreads its weight over levels that lie well apart.", "split_in_the_minority_spin_between": [{"shift_eV": -0.091, "weight_percent": 64}, {"shift_eV": 0.279, "weight_percent": 33}]}, "gap_between_the_cell's_filled_and_empty_bands_at_the_k_points_run_eV": 0.217, "next_valleys": [{"band": "conduction", "at": "K", "from_the_edge_when_undoped_eV": 0.026, "change_eV": -0.02}, {"band": "valence", "at": "K", "from_the_edge_when_undoped_eV": 0.038, "change_eV": null}], "impurity_bands_in_the_gap": [{"spin": "minority", "mean_eV": 0.28, "range_eV": [0.27, 0.29], "filled_percent": 1, "on_the_dopant_percent": 16, "on_its_neighbours_percent": 21, "can_hold_electrons": 1}], "energies_looked_at_eV": [-1.0, 1.8]}, "LAK, a meta-GGA made for gaps and bonding": {"k_mesh": "3×3×3, through Γ", "spin": "It was started with a moment, and the array's moments are all parallel. An edge's level is the two spins' mean.", "outcome": "It gives no free carriers.", "moment_bohr_magnetons": {"cell": 0.99, "in_the_dopant's_sphere": 0.16, "in_its_neighbours'": 0.24}, "undoped_gap_eV": 0.942, "conduction_edge": {"shift_eV": 0.016, "weight_kept_percent": 98, "on_the_dopant_percent": 0.1, "minority_spin_over_majority_eV": 0.01}, "valence_edge": {"note": "It isn't well defined, since the dopant spreads its weight over levels that lie well apart.", "split_in_the_minority_spin_between": [{"shift_eV": -0.088, "weight_percent": 63}, {"shift_eV": 0.278, "weight_percent": 34}]}, "gap_between_the_cell's_filled_and_empty_bands_at_the_k_points_run_eV": 0.233, "next_valleys": [{"band": "conduction", "at": "K", "from_the_edge_when_undoped_eV": 0.171, "change_eV": -0.019}, {"band": "valence", "at": "K", "from_the_edge_when_undoped_eV": 0.025, "change_eV": null}], "valence_band_at_the_level_that_one_hole_for_each_dopant_would_reach": {"slope_over_the_undoped_band's": 0.87, "at_each_pair_of_k_points": [0.88, 0.86], "with_only_the_seven_nearest_put_down_to_the_array": 0.81, "with_the_array's_own_slowing": 0.43, "weight_kept_percent": 67, "on_the_dopant_percent": 3.5, "mostly_in_its_shell": "p", "on_the_replaced_atom_when_undoped_percent": 0.3}, "impurity_bands_in_the_gap": [{"spin": "minority", "mean_eV": 0.28, "range_eV": [0.27, 0.29], "filled_percent": 0, "on_the_dopant_percent": 15, "on_its_neighbours_percent": 20, "can_hold_electrons": 1}], "energies_looked_at_eV": [-1.2, 1.7]}, "no_result": {"HSE06": "It wasn't run in this cell."}, "agreement": "The methods agree on the number of free carriers."}, "run_times": ["PBEsol relaxation of a doped cell in VASP, 8 runs (72 atoms): 781 to 2,230 s each on 8 vCPUs (AMD EPYC, Intel Xeon).", "r²SCAN+rVV10 relaxation of a doped cell in VASP, 5 runs (72 to 150 atoms): 2,130 to 16,670 s each on 32 vCPUs (AMD EPYC).", "r²SCAN bands of the doped cell in VASP (150 atoms): 7,371 s on 32 vCPUs (AMD EPYC).", "r²SCAN bands of the undoped cell in VASP (150 atoms): 2,387 s on 32 vCPUs (AMD EPYC).", "TASK bands of the doped cell in VASP (150 atoms): 6,581 s on 32 vCPUs (AMD EPYC).", "TASK bands of the undoped cell in VASP (150 atoms): 3,473 s on 32 vCPUs (AMD EPYC).", "LAK bands of the doped cell in VASP (150 atoms): 5,988 s on 32 vCPUs (Intel Xeon).", "LAK bands of the undoped cell in VASP (150 atoms): 2,995 s on 32 vCPUs (AMD EPYC).", "r²SCAN+rVV10 stress of the doped cell in VASP (150 atoms): 17,580 s on 32 vCPUs (AMD EPYC).", "r²SCAN+rVV10 stress of the undoped cell in VASP (150 atoms): 5,541 s on 32 vCPUs (AMD EPYC)."]}